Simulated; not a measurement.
{"material": "amorphous Zn₅₉In₃₃Ga₈ oxide", "family": "amorphous oxide semiconductors", "design": {"base": "Zn", "second": "Ga", "second_percent": 8, "third": "In", "third_percent": 33, "fourth": null, "fourth_percent": 0}, "nominal_atomic_percent": {"Ga": 3.63, "In": 14.97, "O": 54.65, "Zn": 26.76}, "method": "One cell of this glass, which learned potentials quenched from the melt and DFT then relaxed. One cell's values scatter about the glass's. Springs kept the hot anions from pairing. So fast a quench leaves more disorder than a real glass has, and the composition may really crystallise or unmix. VASP then calculated the cells in r²SCAN+rVV10 at one k-point, without spin. A cell counts as relaxed if no force is over 0.15 eV/Å. A learned potential proposes how the ions follow a strain or a field, and directions in which it slides are pinned. That can leave one cell's modulus a fifth too high. The moduli are Voigt's averages, an upper bound. Neighbours are counted within 1.32 times the cation's usual distance to its three nearest anions, and their means are over the cations. The mean bond length averages each kind of bond's median. The formation energy is from the elements' crystals and molecules, whose runs had their own cutoff and k-meshes, with no correction. The electrons' responses are plain r²SCAN's. The spectrum is of independent electrons on a finer mesh, with the empty bands raised by HSE06's shift. Tauc's line is fitted where α is 30,000 to 200,000 per cm, and no gap is given where it ends well below the cells' lowest transitions. The index is at 633 nm, from ε∞ in a finite field, with that spectrum's dispersion.", "check_against_measurements": {"summary": "Against measurements on dense films and bulk glasses of oxides and oxynitrides, this method's mean error, and its root-mean-square error in a change, were: density 1% low and 5% (45 cases); Young's modulus 18% low and 21% (29 cases); index 1% high and 3% (34 cases); dielectric constant κ 3% low and 37% (76 cases); Tauc gap 13% low and 23% (31 cases, and 1 with no value). Over amorphous materials of all sorts, they were 1% high and 2% for 50 bond lengths, and 1% high and 13% for 53 coordination numbers. No formation energy or thermal conductivity was compared.", "properties": {"density": {"bar": "met", "least_change_taken_as_resolved": "12%"}, "Young's modulus": {"bar": "missed, with an error in a change of 21% (23% among films), against a bar of 11% and 64% for predicting no change", "least_change_taken_as_resolved": "26%"}, "refractive index": {"bar": "missed, with an error in a change of 4.1% among films, against a bar of 3.5% and 19% for predicting no change", "least_change_taken_as_resolved": "7%"}, "dielectric constant κ": {"bar": "missed, with an error in a change of 37% (45% among films), against a bar of 15% and 90% for predicting no change", "least_change_taken_as_resolved": "57%"}, "mean bond length": {"bar": "missed, with an error in a change of 2.7% among films, against a bar of 2% and 22% for predicting no change", "least_change_taken_as_resolved": "4%"}, "mean coordination number": {"bar": "missed, with an error in a change of 13% (15% among films), against a bar of 10% and 69% for predicting no change", "least_change_taken_as_resolved": "17%"}}}, "atoms_in_the_cell": {"Ga": 3, "In": 15, "O": 53, "Zn": 26}, "density_g_per_cm3": 6.099, "youngs_modulus_gpa": 93.231, "mean_coordination": 4.591, "mean_bond_length_angstrom": 2.047, "formation_energy_ev_per_atom": -1.648, "bulk_modulus_gpa": 100.165, "shear_modulus_gpa": 34.662, "failures": [], "structure_from_the_learned_potential": {"cubic_cell_side_angstrom": 10.754, "positions_angstrom": {"Ga": [[7.769, 1.352, 5.293], [2.538, 1.169, 5.383], [6.567, 1.925, 2.196]], "In": [[2.958, 8.989, 4.479], [7.284, 8.467, 0.235], [0.442, 9.22, 6.633], [8.299, 8.968, 4.166], [1.517, 10.016, 1.179], [7.157, 3.89, 7.619], [10.075, 4.23, 9.211], [8.924, 6.221, 5.816], [7.417, 9.569, 7.839], [4.165, 4.277, 2.497], [4.932, 10.613, 10.348], [4.904, 1.244, 7.344], [8.655, 5.912, 2.265], [9.675, 2.748, 1.787], [2.326, 5.858, 8.641]], "O": [[7.205, 5.099, 5.821], [7.755, 9.3, 2.137], [10.697, 5.266, 5.44], [3.551, 2.769, 1.041], [7.689, 6.297, 0.469], [5.209, 8.749, 0.612], [2.55, 4.87, 6.758], [8.107, 1.492, 1.224], [5.458, 1.743, 9.451], [1.928, 7.871, 0.792], [8.916, 0.191, 4.482], [8.397, 2.753, 9.043], [5.4, 0.59, 1.711], [5.076, 5.027, 4.212], [1.377, 10.381, 5.149], [3.783, 7.182, 9.11], [3.077, 10.094, 2.628], [4.378, 5.783, 1.038], [0.414, 6.076, 9.322], [4.02, 10.662, 5.518], [0.544, 1.78, 2.514], [2.645, 3.932, 9.473], [6.927, 7.773, 8.877], [5.337, 3.202, 6.81], [5.064, 8.471, 4.043], [10.69, 3.799, 0.36], [2.866, 0.135, 10.553], [0.887, 2.207, 5.194], [10.54, 0.117, 0.249], [2.22, 7.953, 6.393], [6.703, 0.44, 6.553], [9.413, 10.379, 7.681], [1.121, 9.421, 8.539], [9.363, 8.259, 10.18], [7.869, 6.89, 3.93], [10.491, 6.746, 1.988], [5.871, 4.705, 9.252], [4.901, 6.735, 6.61], [7.154, 10.349, 9.83], [4.482, 10.008, 8.247], [6.141, 3.667, 1.765], [1.935, 7.232, 3.869], [9.981, 8.084, 5.332], [6.692, 2.1, 4.025], [0.168, 2.919, 7.867], [10.71, 9.682, 2.716], [8.766, 5.401, 7.971], [2.02, 4.546, 2.431], [3.272, 2.225, 3.973], [8.629, 2.615, 6.297], [7.168, 8.597, 5.954], [2.767, 1.427, 7.304], [8.682, 4.044, 3.084]], "Zn": [[1.515, 3.13, 3.61], [3.795, 7.448, 0.3], [9.48, 1.559, 7.807], [6.105, 5.153, 0.408], [5.937, 6.8, 4.898], [10.225, 9.883, 9.444], [3.83, 8.311, 7.456], [5.559, 6.449, 8.42], [1.787, 6.386, 2.116], [0.047, 0.551, 3.974], [1.649, 6.196, 5.548], [4.442, 3.313, 10.008], [0.174, 7.287, 0.092], [8.562, 6.74, 9.27], [9.211, 10.408, 1.53], [0.151, 7.959, 3.506], [5.661, 9.734, 5.455], [7.396, 1.522, 10.085], [6.873, 4.059, 4.177], [5.124, 9.49, 2.417], [4.429, 4.773, 6.076], [1.831, 3.517, 0.581], [3.572, 1.243, 2.302], [2.082, 3.15, 7.726], [2.499, 10.699, 8.676], [10.422, 3.461, 5.96]]}}, "structure_relaxed_by_dft": {"cubic_cell_side_angstrom": 10.684, "positions_angstrom": {"Ga": [[7.75, 1.266, 5.217], [2.481, 1.124, 5.34], [6.683, 2.08, 2.185]], "In": [[3.038, 8.981, 4.263], [7.183, 8.279, 0.241], [0.39, 9.115, 6.651], [8.199, 8.783, 4.099], [1.497, 10.184, 1.236], [7.11, 3.886, 7.638], [10.034, 4.183, 9.109], [8.763, 6.175, 5.795], [7.365, 9.449, 7.806], [4.248, 4.414, 2.425], [4.891, 10.626, 10.295], [4.878, 1.231, 7.24], [8.678, 5.393, 2.349], [9.971, 2.277, 1.442], [2.097, 6.077, 8.463]], "O": [[7.001, 5.108, 5.87], [7.518, 9.209, 2.148], [10.485, 5.197, 5.256], [3.717, 2.897, 1.002], [7.871, 6.176, 0.493], [5.162, 8.76, 0.585], [2.371, 4.825, 6.696], [8.075, 1.412, 1.172], [5.428, 1.792, 9.288], [1.869, 7.927, 0.899], [8.845, 0.095, 4.376], [8.357, 2.74, 9.0], [5.451, 0.753, 1.657], [4.806, 5.058, 4.292], [1.394, 10.173, 5.124], [3.711, 7.173, 9.091], [3.178, 10.103, 2.534], [4.531, 5.914, 1.041], [0.223, 6.149, 9.369], [3.975, 10.501, 5.511], [0.99, 1.475, 2.355], [2.651, 4.13, 9.352], [6.976, 7.633, 8.837], [5.301, 3.207, 6.635], [5.127, 8.424, 3.949], [0.11, 3.67, 0.228], [2.833, 0.313, 10.501], [0.772, 2.067, 5.004], [10.375, 0.327, 0.28], [1.89, 7.58, 6.804], [6.653, 0.358, 6.48], [9.323, 10.299, 7.603], [1.079, 9.531, 8.531], [9.289, 8.376, 10.264], [7.84, 6.681, 3.828], [10.395, 6.579, 2.099], [5.833, 4.716, 9.162], [4.76, 6.838, 6.562], [7.072, 10.249, 9.748], [4.41, 9.987, 8.212], [6.339, 3.872, 1.876], [1.951, 7.247, 3.947], [9.88, 8.007, 5.314], [6.571, 2.014, 4.029], [0.147, 2.897, 7.703], [10.563, 9.554, 2.619], [8.735, 5.371, 7.888], [2.089, 4.546, 2.406], [3.303, 2.232, 4.043], [8.494, 2.585, 6.245], [7.167, 8.399, 5.94], [2.752, 1.483, 7.216], [9.202, 3.521, 2.925]], "Zn": [[1.541, 3.069, 3.494], [3.701, 7.495, 0.331], [9.421, 1.545, 7.713], [6.208, 5.186, 0.357], [5.892, 6.706, 4.838], [10.118, 9.949, 9.419], [3.671, 8.335, 7.445], [5.459, 6.491, 8.379], [1.745, 6.375, 2.171], [0.063, 0.46, 3.914], [1.483, 6.108, 5.479], [4.439, 3.397, 9.85], [0.09, 7.318, 0.298], [8.731, 6.724, 9.249], [9.027, 10.215, 1.479], [0.103, 7.869, 3.521], [5.637, 9.563, 5.474], [7.351, 1.475, 10.003], [6.157, 3.708, 4.775], [5.371, 9.564, 2.379], [4.21, 4.91, 6.182], [1.986, 3.647, 0.508], [3.647, 1.351, 2.32], [2.053, 3.178, 7.728], [2.459, 0.097, 8.642], [10.27, 3.383, 5.733]]}}, "run_times": ["melt and quench on the learned potential PET-MAD-S 1.6 (with VASP's single points, to correct its pressure), 6 runs (97 to 104 atoms): 2,634 to 4,088 s each on 16 vCPUs (AMD EPYC, Intel Xeon).", "r²SCAN+rVV10 relaxation in VASP, 6 runs (97 to 104 atoms): 1,002 to 4,744 s each on 16 vCPUs (AMD EPYC, Intel Xeon).", "r²SCAN response to a field in VASP, 4 runs (97 to 104 atoms): 3,172 to 4,057 s each on 16 vCPUs (AMD EPYC).", "r²SCAN+rVV10 force constants in VASP, 4 runs (97 to 104 atoms): 1,195 to 2,227 s each on 16 vCPUs (AMD EPYC, Intel Xeon).", "r²SCAN+rVV10 elastic constants in VASP, 6 runs (97 to 104 atoms): 2,640 to 6,123 s each on 16 vCPUs (AMD EPYC).", "HSE06 levels in VASP, 4 runs (97 to 104 atoms): 237 to 511 s each on 16 vCPUs (AMD EPYC, Intel Xeon).", "r²SCAN optical spectrum in VASP, 4 runs (97 to 104 atoms): 1,743 to 2,738 s each on 16 vCPUs (AMD EPYC, Intel Xeon)."]}